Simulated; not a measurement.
{"formula": "Na2LiSrBr5", "space_group": "Cmc2_1", "property": "spin–orbit splittings at the band edges", "method": {"name": "r²SCAN with spin–orbit coupling", "program": "dft", "known_error": "In our tests on 11 semiconductors with no atom heavier than tellurium, r²SCAN's split-off energies were typically 5% under the measured ones (in Carrier and Wei, arXiv:cond-mat/0403409), while its gaps are usually too narrow, and its spin splittings have had only one test against measurement (Sakano et al., arXiv:1205.3005)."}, "notes": ["The bands, and so the gap, were made self-consistent with spin–orbit coupling, with no atom moved.", "The remaining notes are on the crystal's structure and ground state.", "The gap of a halide in r²SCAN+rVV10 is typically 25 to 35% too narrow, by our tests."], "caution": "The crystal's structure or ground state is in some doubt; see the notes after the results.", "structure": {"cell": {"a": 4.239, "b": 19.241, "c": 12.911}, "sites": [["Na", "4a", 0, 0.0721, 0], ["Na", "4a", 0, 0.1064, 0.323], ["Li", "4a", 0, 0.4362, 0.227], ["Sr", "4a", 0, 0.2105, 0.6155], ["Br", "4a", 0, 0.0509, 0.6288], ["Br", "4a", 0, 0.3085, 0.2784], ["Br", "4a", 0, 0.3049, 0.952], ["Br", "4a", 0, 0.367, 0.6405], ["Br", "4a", 0, 0.5019, 0.3865]], "relaxed_in": "r²SCAN+rVV10", "starting_structure": "a calculated one from the Alexandria database"}, "values": {"r²SCAN_gap_without_the_coupling_eV": 4.61, "r²SCAN_gap_with_the_coupling_eV": 4.5, "valence_top_at": "Γ", "conduction_bottom_at": "Γ", "valence_spin_splitting_meV": 0, "valence_spin_splitting_coefficient_α_eV_Å": 0.07, "conduction_spin_splitting_meV": 0, "conduction_spin_splitting_coefficient_α_eV_Å": "under 0.05"}, "ground_state": {"method": "r²SCAN+rVV10", "program": "dft", "energy_above_hull_meV_per_atom": 77, "magnetic_order": "none"}, "notes_on_the_results": {"notes": ["Without the coupling, neither edge is a threefold level that lies clear of the other bands, so no split-off energy is given.", "Spins at the valence edge: the band's two branches lie within 1 meV of each other. Near Γ they part by 2αk, with a linear coefficient α of 0.07 eV Å along [0 1 0] and next to nothing across it. The spins keep mostly to one axis, along [1 0 0]. Their component along it makes up 98% of their squared length, with each direction of k weighted by its splitting squared. But the spin–orbit field that splits the branches keeps less to one axis than the spins do, since they follow it more fully along some axes than along others. The field's share, which is the largest α² over the sum of α² along α's three principal axes, is 93%, and counts as the overall share. Rashba's pattern makes up 36% of the spins' squared length, with the same weights.", "Spins at the conduction edge: the band's two branches lie within 1 meV of each other. Near Γ they have no splitting that is linear in k, or one with a coefficient under 0.05 eV Å. The fit gives about 0.011, which is too small to be resolved here.", "The remaining notes are on the crystal's structure and ground state.", "The crystal's relaxation moved far from the starting structure."]}, "run_times": {"this_property": ["r²SCAN single point, 2 runs (18 atoms): 20 s (20 k-points) and 48 s (80 k-points) on 4 vCPUs (Intel Xeon).", "r²SCAN single point with band energies (18 atoms, 20 k-points, bands at 48 k-points): 36 s on 16 vCPUs (Intel Xeon).", "r²SCAN single point with band energies (18 atoms, 20 k-points, bands at 5 k-points): 31 s on 4 vCPUs (Intel Xeon).", "r²SCAN+SOC single point with band energies (18 atoms, 20 k-points, with a search for the band edges over many further k-points): 2.3 min on 16 vCPUs (Intel Xeon).", "Together these used 52 vCPU-minutes."]}}